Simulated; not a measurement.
{"formula": "WMo2Te2Se4", "space_group": "P3m1", "property": "electronic permittivity and Born charges", "method": {"name": "HSE06 perturbation theory, with the ions held, on the structure from r²SCAN+rVV10", "program": "dft", "known_error": "In our tests of HSE06 on 19 crystals without moments, the electronic permittivity was typically 2% from the measured one, and at worst 35% too low."}, "notes": ["The indices and the reflectance, at normal incidence, hold well below the gap and above the vibrations, and the polarisability is by Clausius and Mossotti's relation. A single permittivity is a mean over directions, and the single index and the reflectance follow from the mean electronic permittivity. The principal indices are listed lowest first, and the birefringence is their spread.", "Tensors have x along a and y in the plane of a and b, and a Born tensor is that of the atom at its site's listed position, with a row for each direction of the field. An element's sites are numbered in the structure's order.", "The structure's stability wasn't tested in HSE06.", "The values leave out spin–orbit coupling.", "The remaining notes are on the crystal's structure and ground state.", "Without spin–orbit coupling, a narrow gap in r²SCAN+rVV10 of a compound of Sb, Te, Hg or Tl can be too wide as well as too narrow."], "caution": "Some of these results are doubtful; see the notes after them.", "values": {"electronic_permittivity": 12.6, "refractive_index": 3.55, "principal_refractive_indices": [2.429, 3.998, 3.998], "birefringence": 1.569, "reflectance_below_the_gap": 0.314, "electronic_polarisability_Å3_per_formula_unit": 39.1, "electronic_permittivity_tensor": [[16.0, 0, 0], [0, 16.0, 0], [0, 0, 5.9]], "born_charges_e": [{"site": "W", "mean": -0.97, "tensor": [[-1.15, 0, 0], [0, -1.15, 0], [0, 0, -0.6]]}, {"site": "Mo1", "mean": -2.47, "tensor": [[-3.32, 0, 0], [0, -3.32, 0], [0, 0, -0.77]]}, {"site": "Mo2", "mean": -1.42, "tensor": [[-1.74, 0, 0], [0, -1.74, 0], [0, 0, -0.79]]}, {"site": "Te1", "mean": 1.23, "tensor": [[1.65, 0, 0], [0, 1.65, 0], [0, 0, 0.39]]}, {"site": "Te2", "mean": 1.22, "tensor": [[1.66, 0, 0], [0, 1.66, 0], [0, 0, 0.34]]}, {"site": "Se1", "mean": 0.73, "tensor": [[0.87, 0, 0], [0, 0.87, 0], [0, 0, 0.43]]}, {"site": "Se2", "mean": 0.71, "tensor": [[0.87, 0, 0], [0, 0.87, 0], [0, 0, 0.4]]}, {"site": "Se3", "mean": 0.48, "tensor": [[0.57, 0, 0], [0, 0.57, 0], [0, 0, 0.3]]}, {"site": "Se4", "mean": 0.49, "tensor": [[0.58, 0, 0], [0, 0.58, 0], [0, 0, 0.3]]}]}, "structure": {"cell": {"a": 3.375, "c": 20.889}, "sites": [["W", "1a", 0, 0, 0], ["Mo", "1a", 0, 0, 0.3604], ["Mo", "1b", "1/3", "2/3", 0.689], ["Te", "1b", "1/3", "2/3", 0.2714], ["Te", "1b", "1/3", "2/3", 0.4494], ["Se", "1a", 0, 0, 0.6107], ["Se", "1a", 0, 0, 0.7673], ["Se", "1b", "1/3", "2/3", 0.0785], ["Se", "1b", "1/3", "2/3", 0.9215]], "relaxed_in": "r²SCAN+rVV10", "starting_structure": "a calculated one from the Alexandria database"}, "ground_state": {"method": "r²SCAN+rVV10", "program": "dft", "energy_above_hull_meV_per_atom": 39, "magnetic_order": "none"}, "notes_on_the_results": {"notes": ["Those differ slightly, which adds to the error of any difference between the runs, and can by itself fail a check.", "The field's k-mesh was a little too coarse. So HSE06's response is corrected by two thirds of the change that r²SCAN shows from that mesh to a converged one, since HSE06's electronic permittivity changed by about that share in our tests. Uncorrected, the mean electronic permittivity is 12.42.", "Where the gap without exact exchange is narrow or closed, as it is here, HSE06's electronic permittivity can be far off.", "The remaining notes are on the crystal's structure and ground state.", "In a separate calculation of its elastic constants at 0 K, a strain lowered the structure's energy, so it came out mechanically unstable. These values are for it undistorted."]}, "run_times": {"this_property": ["HSE06 single point (9 atoms, 98 k-points): 82 s on 16 vCPUs (Intel Xeon).", "HSE06 DFPT permittivity and Born charges with their ground state (9 atoms, 98 k-points): 16 min on 32 vCPUs (Intel Xeon).", "r²SCAN DFPT permittivity and Born charges with their ground state (9 atoms, 98 k-points): 2.3 min on 16 vCPUs (Intel Xeon).", "r²SCAN DFPT permittivity and Born charges with their ground state (9 atoms, 242 k-points, further k-points of its own for the field's response): 69 s on 16 vCPUs (Intel Xeon).", "Together these used 9.6 vCPU-hours."]}}